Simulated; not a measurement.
{"formula": "Ba3YAl2O8", "space_group": "P2/c", "property": "band gap and magnetic moments under pressure", "method": {"name": "r²SCAN, from cells of slightly less and more volume with the shape and atoms relaxed, at 0 K", "program": "dft", "known_error": "In our tests of r²SCAN on nine mostly stiff crystals without moments, the gap's dE/d ln V was on average 1.0 eV from the measured one and its dE/dP 7 meV per GPa, though a soft crystal's error per GPa can be many times that, and those tests say nothing of a magnet's slopes."}, "notes": ["The remaining notes are on the crystal's structure and ground state.", "Where the moments lie on non-metals, the gap in r²SCAN can be far narrower than a hybrid functional's.", "r²SCAN can choose the wrong magnetic order, or give one to a crystal that really has none."], "caution": "Some of these results are doubtful; see the notes after them.", "structure": {"cell": {"a": 7.449, "b": 5.87, "c": 10.195, "beta": 94}, "sites": [["Ba", "2e", 0, 0.2235, 0.25], ["Ba", "4g", 0.3308, 0.2516, 0.582], ["Y", "2f", 0.5, 0.251, 0.25], ["Al", "4g", 0.2304, 0.2489, 0.9108], ["O", "4g", 0.0026, 0.2239, 0.6331], ["O", "4g", 0.2789, 0.2526, 0.0824], ["O", "4g", 0.3292, 0.4929, 0.8465], ["O", "4g", 0.3394, 0.0106, 0.8478]], "relaxed_in": "r²SCAN", "starting_structure": "a calculated one from the Alexandria database"}, "values": {"gap_slope_with_pressure_meV_per_GPa": 67.3, "gap_slope_with_log_volume_eV": -5.8, "least_direct_gap_slope_with_log_volume_eV": -5.67, "log_moment_slope_with_log_volume": 0.14, "hydrostatic_bulk_modulus_GPa": 86.2}, "ground_state": {"method": "r²SCAN", "program": "dft", "energy_above_hull_meV_per_atom": 64, "band_gap_eV": 1.21, "magnetic_order": "ferromagnetic", "kind_of_order_is_decided_in_this_method": false}, "notes_on_the_results": {"notes": ["With 2% less and more volume (steps of 0.02 in ln V), and the shape and atoms relaxed, in the same magnetic order, the pressure changes by +1.82 and −1.63 GPa, which is a bulk modulus of 86.2 GPa. Each 1% of volume changes a by 0.34%, b by 0.36% and c by 0.27%, and the angles too.", "The r²SCAN gap changes by +114 meV when squeezed and by −118 meV when stretched, so dE/d ln V is −5.80 eV and dE/dP is 67.3 meV per GPa.", "The least direct gap changes by +109 meV when squeezed and by −118 meV when stretched, so its dE/d ln V is −5.67 eV and its dE/dP is 65.8 meV per GPa.", "The integral of the spin density's size, which is 0.08 μB per atom, changes by −0.25% when squeezed and by +0.29% when stretched, so d ln m/d ln V is 0.14. The net moment doesn't change.", "Its elastic constants didn't settle whether the structure is mechanically stable, and these results are for it with its symmetry kept.", "The remaining notes are on the crystal's structure and ground state.", "The crystal's relaxation began in space group P-3m1 with 14 atoms in the primitive cell, and didn't keep that symmetry.", "The magnetic order is undecided, since the lowest states are too close to rank with confidence.", "The gap depends on the order: in r²SCAN and on the same k-points, another state, with opposed spins and no net moment, has a gap that is 0.07 eV wider."]}, "run_times": {"this_property": ["r²SCAN relaxation in a fixed cell, 7 runs (56 atoms, 54 k-points, spin-polarised): from 1.8 min (1 step) to 5.2 min (5 steps) on 16 vCPUs (Intel Xeon), summing to 22 min.", "r²SCAN single point, 3 runs (28 atoms, 90 k-points, spin-polarised): 26 to 50 s each on 16 vCPUs (Intel Xeon), summing to 1.7 min.", "r²SCAN single point with band energies, 3 runs (28 atoms, 90 k-points, spin-polarised): from 26 s (bands at 38 k-points) to 65 s (bands at 34 k-points) on 16 vCPUs, summing to 2.3 min.", "Together these used 7.0 vCPU-hours."]}}